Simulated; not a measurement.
{"formula": "NiPd14Pt", "space_group": "Amm2", "property": "plasma frequency and Fermi velocity", "method": {"name": "r²SCAN", "program": "The DFT code and BoltzTraP2 26.3.1", "known_error": "In our tests on 28 metals, its plasma frequencies missed the measured ones by 13% in the median and were mostly too high, most of all in the magnets Fe and FeSn, at 1.7 and 2.6 times the measured."}, "notes": ["BoltzTraP2 interpolated the bands from 7515 irreducible k-points. The sums over the Fermi surface are at 300 K, without spin–orbit coupling. The plasma frequency is Drude's, unscreened. All electrons are taken to have one mean free path λ, which isn't calculated. Correlations that make electrons heavier are left out.", "These are the figures of the magnetic order that is given, and can change much with that order.", "The remaining notes are on the crystal's structure and ground state.", "r²SCAN can give a metal moments that are too large, or that the real one lacks, and can choose the wrong order."], "structure": {"cell": {"a": 9.051, "b": 5.494, "c": 9.534}, "sites": [["Ni", "2a", 0, 0, 0], ["Pd", "2b", 0.5, 0, 0.1648], ["Pd", "2b", 0.5, 0, 0.6648], ["Pd", "4c", 0.2476, 0, 0.8334], ["Pd", "4c", 0.2501, 0, 0.3323], ["Pd", "4d", 0, 0.2493, 0.2498], ["Pd", "4e", 0.5, 0.2493, 0.9152], ["Pd", "8f", 0.2458, 0.2483, 0.0812], ["Pt", "2a", 0, 0, 0.4989]], "relaxed_in": "r²SCAN", "starting_structure": "a calculated one from the Alexandria database"}, "values": {"plasma_frequency_eV": 4.54, "rms_fermi_velocity_1e5_m_per_s": 3.17, "resistivity_times_mean_free_path_1e-16_ohm_m2": 10.1, "lowest_plasma_frequency_eV": 3.85, "highest_plasma_frequency_eV": 4.94, "resistivity_times_mean_free_path_along_best_axis_1e-16_ohm_m2": 8.96, "resistivity_times_mean_free_path_along_worst_axis_1e-16_ohm_m2": 12.8, "spin_polarisation_of_current_percent": 23}, "ground_state": {"method": "r²SCAN", "program": "dft", "energy_above_hull_meV_per_atom": 25, "magnetic_order": "ferromagnetic"}, "notes_on_the_results": {"notes": ["The plasma frequency is 4.94 eV along c, 4.76 along b and 3.85 along a, with a root mean square of 4.54.", "The resistivity times λ is 8.96 × 10⁻¹⁶ Ω m² along c, 9.30 along b and 12.8 along a, with a harmonic mean of 10.1.", "The mean plasma frequency is 3.56 eV for the majority spin and 2.82 eV for the minority spin, which add in squares. In these sums the two spins have 0.14 and 1.03 states per eV and atom, with root-mean-square velocities of 7.16 and 2.09 × 10⁵ m/s. With one relaxation time, the current's spin polarisation is 23%, in favour of the majority spin."]}, "run_times": {"this_property": ["r²SCAN single point with band energies, 60 runs (16 atoms, 1,008 k-points, spin-polarised): from 1.8 min to 8.1 min (both of those: bands at 250 k-points) on 16 vCPUs, summing to 4.9 h.", "BoltzTraP2, band interpolation and Boltzmann transport, 5 runs (16 atoms, 47 bands): from 12 s (65 irreducible k-points) to 94 s (2,778 irreducible k-points) on 4 vCPUs (AMD EPYC), summing to 3.0 min.", "BoltzTraP2, band interpolation and Boltzmann transport (16 atoms, 47 bands, 7,515 irreducible k-points): 3.9 min on 32 vCPUs (Intel Xeon).", "Together these used 80 vCPU-hours."]}}